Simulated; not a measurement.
{"formula": "Rb2YBiTe4", "space_group": "P2/m", "property": "orbital make-up of the electronic states", "method": {"name": "r²SCAN+rVV10, with Löwdin's projections of the states", "program": "our DFT code", "known_error": "In our tests on 61 crystals, our DFT code and VASP agreed within 0.05 eV on a centre and 1 point on a share nine times in ten, but another choice of orbitals often changes a share by 10 to 60% of itself, and typically moves a centre by 0.1 eV, or by 0.3 for an early metal's d and 0.7 for a metal's p."}, "notes": ["Our DFT code projects the states on free atoms' orbitals, made orthogonal by Löwdin's method, and our own script averages over energy, so counts and shares are approximate.", "A shell's centre is the mean energy of the middle 80% of its filled states, over all its element's atoms, and its marks are the means around their 10% and 90% points. Its count includes its share of the bonds, so a formally empty shell has one too.", "Energies are from the valence-band top, and states are counted down to −17 eV. A shell may have gaps between its marks, so its centre is a mean and needn't be a level. Weight in a distant band can pull a mark far out, and the centre too.", "The shares of the highest filled and the lowest empty state are means over any states that are degenerate with them. Those within 0.3 eV can differ, since a flatter band nearby can outweigh that state.", "The rest of the states lies in shells that aren't named, such as most elements' outer s, or in no orbital, as between the atoms. Most metals' empty p shells aren't projected on, so their neighbours' counts and shares take in part of that weight.", "The d shell of Y is wide enough to take in part of the neighbours' states, so its weight in the filled states can be too high.", "These states are calculated without spin–orbit coupling, which would split Bi 6p, Rb 4p and Te 5p.", "The remaining notes are on the crystal's structure and ground state.", "Without spin–orbit coupling, the gap in r²SCAN+rVV10 of a compound of Pb, Bi or Po can be far wider than the real one, as it is in PbTe and Bi₂Te₃.", "With spin–orbit coupling a gap in r²SCAN+rVV10 is usually too narrow, so it needn't be nearer the real one than the gap without."], "structure": {"cell": {"a": 7.885, "b": 4.522, "c": 8.824, "beta": 107.09}, "sites": [["Rb", "1a", 0, 0, 0], ["Rb", "1e", 0.5, 0.5, 0], ["Y", "1f", 0, 0.5, 0.5], ["Bi", "1g", 0.5, 0, 0.5], ["Te", "2m", 0.2301, 0, 0.7021], ["Te", "2n", 0.2607, 0.5, 0.2959]], "relaxed_in": "r²SCAN+rVV10", "starting_structure": "a calculated one from the Alexandria database"}, "values": {"filled_shells": {"Rb 4p": {"electrons_per_atom": 6.0, "centre_eV": -10.91, "lower_mark_eV": -11.1, "upper_mark_eV": -10.5}, "Y 4d": {"electrons_per_atom": 1.8, "centre_eV": null, "lower_mark_eV": null, "upper_mark_eV": -0.7}, "Bi 6s": {"electrons_per_atom": 2.0, "centre_eV": -10.16, "lower_mark_eV": -11.9, "upper_mark_eV": -3.9}, "Bi 6p": {"electrons_per_atom": 2.5, "centre_eV": null, "lower_mark_eV": null, "upper_mark_eV": -1.7}, "Te 5s": {"electrons_per_atom": 1.8, "centre_eV": -9.81, "lower_mark_eV": -11.2, "upper_mark_eV": -8.4}, "Te 5p": {"electrons_per_atom": 4.8, "centre_eV": -1.31, "lower_mark_eV": -2.9, "upper_mark_eV": -0.3}}, "shares_within_0.3_eV_of_the_valence_band_top_percent": {"Te 5p": 88, "Bi 6s": 5, "Y 4d": 3, "Bi 6p": 1, "the rest": 2}, "shares_within_0.3_eV_of_the_conduction_band_bottom_percent": {"Bi 6p": 54, "Te 5p": 19, "Te 5s": 10, "Y 4d": 4, "the rest": 13}, "shares_of_the_highest_filled_state_percent": {"Te 5p": 96, "Bi 6p": 2, "the rest": 2}, "shares_of_the_lowest_empty_state_percent": {"Bi 6p": 58, "Te 5p": 16, "Te 5s": 11, "the rest": 14}}, "ground_state": {"method": "r²SCAN+rVV10", "program": "our DFT code", "energy_above_hull_meV_per_atom": 3, "magnetic_order": "none"}, "notes_on_the_results": {"notes": ["Part of Y 4d lies far down, among the s bands, which pull its lower mark down to −8.5 eV, and can pull its centre too, which comes out at −2.03 eV, so neither is given as a value.", "Part of Bi 6p lies far down, among the s bands, which pull its lower mark down to −8.3 eV, and can pull its centre too, which comes out at −3.09 eV, so neither is given as a value.", "The highest energy at which Rb 4p holds most of the states is −10.71 eV, and the next band begins 0.45 eV above that."]}, "run_times": {"this_property": ["Our DFT code, r²SCAN+rVV10 single point with density of states (8 atoms, 72 k-points, 672-point k-mesh for the density of states): 31 s on 16 vCPUs (AMD EPYC)."]}}